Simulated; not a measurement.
{"formula": "C28H24N2O4S2", "space_group": "P-1", "property": "effective masses", "method": {"name": "r²SCAN+rVV10 without spin–orbit coupling or phonons, as the bare bands' conductivity masses, averaged over each edge's carriers at 300 K", "program": "The DFT code and BoltzTraP2 26.3.1"}, "notes": ["A carrier's mass is the harmonic mean over directions.", "The distance to the next band is the least at one k-point, among the states within 0.1 eV of the edge.", "Values are capped at 50 mₑ. A heavier mass is only rough, and the interpolation's noise can make it far too light.", "Coordinates of k are in the reciprocal axes of the conventional cell.", "The remaining notes are on the crystal's structure and ground state.", "In a crystal of molecules, the gap in r²SCAN+rVV10 was typically 35 to 45% narrower than by G₀W₀ in our tests."], "structure": {"cell": {"a": 7.917, "b": 8.645, "c": 9.167, "alpha": 80.44, "beta": 85.74, "gamma": 73.26}, "sites": [["C", "2i", 0.0133, 0.427, 0.0197], ["C", "2i", 0.0441, 0.2589, 0.0722], ["C", "2i", 0.0639, 0.9719, 0.8211], ["C", "2i", 0.0978, 0.8085, 0.8841], ["C", "2i", 0.1085, 0.9306, 0.1962], ["C", "2i", 0.2174, 0.1565, 0.0856], ["C", "2i", 0.1944, 0.2128, 0.4612], ["C", "2i", 0.2153, 0.4947, 0.4801], ["C", "2i", 0.249, 0.9943, 0.1474], ["C", "2i", 0.2528, 0.3286, 0.5367], ["C", "2i", 0.2688, 0.602, 0.5513], ["C", "2i", 0.3481, 0.2708, 0.6668], ["C", "2i", 0.3614, 0.5412, 0.6811], ["C", "2i", 0.4015, 0.3757, 0.7397], ["H", "2i", 0.1332, 0.8025, 0.2428], ["H", "2i", 0.096, 0.165, 0.5296], ["H", "2i", 0.1736, 0.0225, 0.7902], ["H", "2i", 0.1369, 0.272, 0.3549], ["H", "2i", 0.1442, 0.5395, 0.3779], ["H", "2i", 0.242, 0.7306, 0.5065], ["H", "2i", 0.2832, 0.6087, 0.9899], ["H", "2i", 0.3251, 0.2092, 0.0516], ["H", "2i", 0.3055, 0.1081, 0.4432], ["H", "2i", 0.3833, 0.9178, 0.1576], ["H", "2i", 0.3823, 0.1409, 0.7086], ["H", "2i", 0.4752, 0.332, 0.8405], ["O", "2i", 0.4151, 0.8243, 0.685], ["O", "2i", 0.4167, 0.4183, 0.144], ["N", "2i", 0.2725, 0.7117, 0.9139], ["S", "2i", 0.4237, 0.6726, 0.7796]], "relaxed_in": "r²SCAN+rVV10", "starting_structure": "a measured one from the Crystallography Open Database"}, "values": {"electron_mass_mₑ": 4.4, "electron_masses_by_direction_mₑ": {"along b": 1.7, "at 8° from [10−1]": 15, "at 25° from [101]": "over 50"}, "electron_density_of_states_mass_mₑ": 6.5, "effective_density_of_conduction_states_at_300_K_per_cm3": 4.1e+20, "conduction_bottom_at": "zone-boundary point k = (0.5, 0.5, 0.5)", "distance_to_the_next_conduction_band_eV": 0.53, "hole_mass_mₑ": 3.2, "hole_masses_by_direction_mₑ": {"along b": 1.1, "at 13° from the normal to the ab plane": "over 50", "at 15° from the normal to the bc plane": "over 50"}, "hole_density_of_states_mass_mₑ": 8.1, "effective_density_of_valence_states_at_300_K_per_cm3": 5.7e+20, "valence_top_at": "zone-boundary point k = (0, 0.5, 0)", "distance_to_the_next_valence_band_eV": 0.5}, "ground_state": {"method": "r²SCAN+rVV10", "program": "dft", "energy_above_hull_meV_per_atom": 235, "magnetic_order": "none"}, "notes_on_the_results": {"notes": ["Electrons, whose edge lies at the zone-boundary point k = (0.5, 0.5, 0.5): 1.66 mₑ along b, 14.6 at 8° from [10−1] and 88 at 25° from [101], with a harmonic mean of 4.41. Their density-of-states mass, with all bands and valleys, is 6.49 mₑ. At the edge's own wavevector, the next band lies 0.79 eV higher. Among the states within 0.1 eV of the edge, that vertical distance falls to about 0.53 eV.", "The valence band comes within 0.02 eV of its top at the zone-boundary point k = (0.5, 0.5, 0.5) too.", "Holes, whose edge lies at the zone-boundary point k = (0, 0.5, 0): 1.09 mₑ along b, 240 at 13° from the normal to the ab plane and 880 at 15° from the normal to the bc plane, with a harmonic mean of 3.25. Their band comes within 0.02 eV of that edge at the zone-boundary point k = (0.5, 0.5, 0.5), where the gap counts as direct. Their density-of-states mass, with all bands and valleys, is 8.06 mₑ. At the edge's own wavevector, the next band lies 0.73 eV lower. Among the states within 0.1 eV of the edge, that vertical distance falls to about 0.50 eV.", "The remaining notes are on the crystal's structure and ground state.", "Its volume ends 8% smaller than in the measured structure from which it began. The calculation leaves out thermal and zero-point expansion."], "on_the_method": {"known_error": "We have no test on crystals of molecules or on bands as narrow as its electrons' and holes', whose masses depend strongly on the functional, and whose real carriers often hop as small polarons."}}, "run_times": {"this_property": ["r²SCAN+rVV10 single point with band energies, 6 runs (60 atoms, 18 k-points): from 6 s (bands at 1 k-point) to 42 s (bands at 285 k-points) on 16 vCPUs, summing to 2.6 min.", "BoltzTraP2, band interpolation and Boltzmann transport (60 atoms, 2 bands, 587 irreducible k-points): 6 s on 4 vCPUs (AMD EPYC).", "Together these used 42 vCPU-minutes."]}}